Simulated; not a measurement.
{"formula": "La3Te4Br", "space_group": "Pnma", "property": "band gap under pressure", "method": {"name": "r²SCAN+rVV10, from cells of slightly less and more volume with the shape and atoms relaxed, at 0 K", "program": "dft", "known_error": "In our tests of r²SCAN on nine mostly stiff crystals without moments, the gap's dE/d ln V was on average 1.0 eV from the measured one and its dE/dP 7 meV per GPa, though a soft crystal's error per GPa can be many times that."}, "notes": ["The remaining notes are on the crystal's structure and ground state.", "The ground state's band edges weren't searched for again with spin–orbit coupling, so its gap with that may be too wide. The ground state's two gaps alone don't show whether spin–orbit coupling has inverted the bands.", "With spin–orbit coupling a gap in r²SCAN+rVV10 is usually too narrow, unless the bands are inverted, so it needn't be nearer the real one than the gap without."], "caution": "Some of these results are doubtful; see the notes after them.", "values": {"gap_slope_with_pressure_meV_per_GPa": -52.2, "gap_slope_with_log_volume_eV": 2.95, "least_direct_gap_slope_with_log_volume_eV": 2.95, "hydrostatic_bulk_modulus_GPa": 56.5}, "structure": {"cell": {"a": 16.434, "b": 4.393, "c": 14.335}, "sites": [["La", "4c", 0.1194, 0.25, 0.2506], ["La", "4c", 0.1323, 0.25, 0.5745], ["La", "4c", 0.3742, 0.25, 0.4104], ["Te", "4c", 0.2172, 0.25, 0.0485], ["Te", "4c", 0.2322, 0.25, 0.7777], ["Te", "4c", 0.4275, 0.25, 0.919], ["Te", "4c", 0.476, 0.25, 0.6131], ["Br", "4c", 0.4323, 0.25, 0.203]], "relaxed_in": "r²SCAN+rVV10", "starting_structure": "a calculated one from the Materials Project"}, "ground_state": {"method": "r²SCAN+rVV10", "program": "dft", "energy_above_hull_meV_per_atom": 0, "band_gap_eV": 0.24, "band_gap_with_spin_orbit_eV": 0.08, "magnetic_order": "none"}, "notes_on_the_results": {"notes": ["With 1% less and more volume (steps of 0.01 in ln V), and the shape and atoms relaxed, the pressure changes by +0.58 and −0.55 GPa, which is a bulk modulus of 56.5 GPa. Each 1% of volume changes a by 0.34%, b by 0.32% and c by 0.34%.", "The r²SCAN+rVV10 gap changes by −30 meV when squeezed and by +29 meV when stretched, so dE/d ln V is 2.95 eV and dE/dP is −52.2 meV per GPa.", "The gap stays direct, so the least direct gap has nearly the same slope.", "Spin–orbit coupling more than halves the gap in r²SCAN+rVV10, so these values, which leave it out, may be far off.", "The remaining notes are on the crystal's structure and ground state.", "In r²SCAN+rVV10, a gap as narrow as this crystal's is often half the real one, or less."]}, "run_times": {"this_property": ["r²SCAN+rVV10 relaxation in a fixed cell, 6 runs (32 atoms, 40 k-points): from 29 s (1 step) to 66 s (3 steps) on 16 vCPUs (Intel Xeon), summing to 5.2 min.", "r²SCAN+rVV10 single point with band energies, 3 runs (32 atoms, 24 k-points, bands at 62 k-points): 80 to 93 s each on 16 vCPUs (Intel Xeon), summing to 4.3 min.", "Together these used 2.5 vCPU-hours."]}}